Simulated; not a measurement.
{"film": "amorphous In–Zn oxide (In:Zn = 1:2)", "defect": "an oxygen vacancy", "method": "Plane-wave PAW DFT in VASP 6.6.1, with the potentials In_d, Ga_d_GW, Zn, O and H, at 450 eV, in a periodic amorphous cell of about 72 metal atoms, made self-consistent at the one k-point (¼, ¼, ¼). Each run begins with a rough one in PBEsol, which in a charged cell gives a BRMIX warning, as it starts from neutral atoms. Every run is a single point at a structure that r²SCAN relaxed in our DFT code, in a cell that a learned potential had quenched. A defect's structure is a minimum from a search about one site. It needn't be the lowest there, nor its charge the stable one. The cell has one defect for about 100 O, and a uniform background cancels any charge. Its O are matched to the perfect film's by the least movement, which also names any vacant site, and a distance from the defect is from the nearest of that site and its H. r²SCAN and LAK are meta-GGAs, and HSE06 is a screened hybrid. A quadrupole coupling, as NMR sees it, is C_Q = eQV_zz/h, where V_zz is the largest principal value in size of the electric field gradient at the nucleus, with the atoms at rest and no spin. η is that tensor's asymmetry, from 0 to 1, and near 1 the sign of C_Q means little. Q is 2.85783 for ²H, −25.58 for ¹⁷O, 772 for ¹¹⁵In, 107 for ⁷¹Ga and 122 for ⁶⁷Zn, in mb (Pyykkö, Mol. Phys. 116, 1328, 2018), the last good to 8%. The cores are frozen, so their polarisation is left out. The atoms described are any H, any hydroxyl's O, the nearest metal to any H on metal and, where electrons are trapped, the nearby metal or pair of metals whose spheres gain most s electrons in r²SCAN. Beside an H, those must also match the metals that hold the electrons in our DFT code. If that leaves no O or no metal, the most changed one is added, which is that within 4 Å whose 1s level the defect moves most, up or down. In, Ga and Zn count as bonded to O within 2.65, 2.35 and 2.5 Å, and to H within 2.45, 2.2 and 2.25, and H to O within 1.3.", "film's_making": "The film is modelled by 7 cubic, periodic and stoichiometric cells of 156 atoms, with no surface and no hydrogen of their own. A learned potential cooled each from a melt, at 10 K/ps from 1,900 to 700 K, at no pressure. 1 more of this film's cells was dropped for beginning to crystallise. r²SCAN relaxed the cells to zero pressure, though a cube keeps a shear stress of about 1 GPa, and aged them: it put a vacancy (neutral, and +2) or a proton at each O, or a hydride beside each metal atom, relaxed, undid that and relaxed again, and kept any form that was over 0.04 eV lower with no O–O or metal–metal bond. A wider search can still find lower ones. A sputtered or ALD film isn't made so, and its structure may differ.", "known_errors": "Against PySCF's r²SCAN with all electrons in 11 small molecules, the gradients at In, Ga and Zn were on average 10 to 12% too small with the usual potentials, and 2 to 4% with semicore ones, which free the next s and p shells. With either they were about 4% too small at O, and 3% too large at H. In four cells of amorphous InGaZnO₄, semicore potentials raised In's by 10%, Ga's by 9% and Zn's by 4%. No value here is corrected for that. In five defects' cells with the usual potentials, a cutoff of 600 eV or four k-points moved an element's in r²SCAN by under 1% on average. No larger cell was tried, and no second code has repeated a film.", "lab_check": "Against seven measured couplings of Zn, Ga and O in crystalline oxides and hydroxides, r²SCAN's median miss was 20%, which misses our bar of 15%, LAK's 20% and HSE06's 18%. r²SCAN's were 20 to 26% too small at three Ga, 43% at the one Zn, and up to 17% too large at three O. With semicore potentials, which we tried afterwards, its median miss was 18%. We found none at In or H, or in a film.", "series": "Quadrupole couplings: oxygen vacancies in amorphous In–Zn oxide (In:Zn = 1:2)", "cell": {"name": "cell 6, site 135", "atoms_with_no_defect": "In24 Zn48 O84", "side_Å": 12.61, "film's_density_g/cm³": 6.17}, "charge": "0", "metals_about_the_vacant_site_in_the_perfect_film": "InZn2", "atoms_within_4_Å_of_the_defect_or_described_below,_by_their_numbers_in_this_cell,_xyz_in_Å": "the vacant site: 0.00 0.00 0.00; Zn 25: -1.28 -0.13 0.98; Zn 44: 1.30 0.47 0.88; In 1: 0.37 -1.48 -1.12; O 107: 1.34 -0.15 -2.63; O 106: -3.01 0.44 0.29; O 115: 1.40 -0.11 2.78; O 140: 2.99 0.93 -0.08; O 96: 0.53 -3.09 0.21; O 78: -1.23 1.68 -2.36; Zn 28: -0.15 2.93 -1.44; O 81: 1.44 2.34 1.78; O 113: -1.28 -1.47 -2.66; O 131: -1.44 1.89 2.35; O 77: -1.87 -1.26 2.48; Zn 42: -2.75 1.52 -1.34; Zn 34: -0.49 0.18 -3.39; Zn 39: 2.48 1.33 -2.19; Zn 58: -0.21 -0.87 3.51; O 83: 1.77 3.02 -1.52; Zn 57: -0.20 3.39 1.91", "nuclei": [{"nucleus": "¹⁷O of atom 131", "is": "the most changed O within 4 Å", "neighbours_(and_how_many_O_each_metal_has)": "Zn at 1.95 Å (4 O), Zn at 2.00 Å (4 O), In at 2.10 Å (5 O), Zn at 2.45 Å (3 O)", "from_the_defect_Å": 3.34, "in_the_perfect_film": "Zn at 1.96 Å (4 O), Zn at 2.01 Å (4 O), In at 2.12 Å (5 O), Zn at 2.28 Å (4 O)", "moved_from_there_Å": 0.04, "in_the_perfect_film_in_r²SCAN": {"C_Q_MHz": -1.29, "η": 0.81}, "C_Q_MHz": {"r²SCAN": -1.22, "LAK": -1.09, "HSE06": -1.4}, "η": {"r²SCAN": 0.66, "LAK": 0.66, "HSE06": 0.62}}, {"nucleus": "¹¹⁵In of atom 1", "is": "a metal with a share of the trapped electrons", "neighbours": "O at 2.09, 2.19, 2.23 and 2.26 Å; nearest metal Zn at 2.94 Å", "from_the_defect_Å": 1.9, "in_the_perfect_film": "O at 2.07, 2.07, 2.13, 2.22 and 2.22 Å; nearest metal Zn at 2.91 Å", "moved_from_there_Å": 0.18, "s_electrons_gained_in_r²SCAN": 0.06, "in_the_perfect_film_in_r²SCAN": {"C_Q_MHz": 376, "η": 0.23}, "C_Q_MHz": {"r²SCAN": 323, "LAK": 322, "HSE06": 348}, "η": {"r²SCAN": 0.2, "LAK": 0.17, "HSE06": 0.19}}], "other_atoms_within_4_Å": {"columns": "the atom (and its neighbours), its distance from the defect in Å, C_Q in MHz in the perfect film in r²SCAN, the same here in r²SCAN, LAK and HSE06, and η here in r²SCAN", "rows": ["Zn 25 (3 O, was 4 O) 1.62 33.1 29.8 30.9 30.6 0.01", "Zn 44 (3 O, was 4 O) 1.64 28.1 18.8 19.6 19.7 0.53", "O 107 (InZn3) 2.95 -2.05 -1.85 -1.79 -1.89 0.68", "O 106 (In2Zn2) 3.06 -2.05 -2.33 -2.18 -2.43 0.77", "O 115 (Zn4) 3.12 -3.83 -3.32 -3.23 -3.40 0.87", "O 140 (InZn3) 3.13 2.65 -3.08 -2.86 -3.07 0.93", "O 96 (InZn2) 3.14 5.34 5.47 5.12 5.68 0.28", "O 78 (Zn4) 3.14 2.29 2.39 2.27 2.43 0.40", "Zn 28 (4 O) 3.27 27.4 25.7 26.1 26.3 0.64", "O 81 (InZn3) 3.27 -2.67 -2.20 -2.05 -2.31 0.75", "O 113 (In2Zn2) 3.30 -2.59 -2.56 -2.30 -2.87 0.71", "O 77 (Zn4) 3.35 4.68 4.22 4.01 4.40 0.63", "Zn 42 (4 O) 3.41 -28.3 -26.5 -26.8 -27.9 0.68", "Zn 34 (4 O) 3.43 -15.7 -16.4 -16.7 -17.2 0.13", "Zn 39 (5 O, was 4 O) 3.57 -22.0 -21.9 -22.4 -22.9 0.71", "Zn 58 (4 O) 3.62 15.9 16.2 16.6 16.6 0.88", "O 83 (In2Zn2) 3.82 1.52 1.55 1.50 1.59 0.80", "Zn 57 (4 O) 3.90 6.0 -6.7 -6.8 -7.0 0.84"]}, "run_times": ["r²SCAN ground state, with core levels and field gradients, in VASP, 2 runs (155 to 156 atoms): 397 to 449 s each on 16 vCPUs (AMD EPYC).", "LAK ground state, with core levels and field gradients, in VASP (155 atoms): 759 s on 16 vCPUs (AMD EPYC).", "HSE06 ground state, with core levels and field gradients, in VASP (155 atoms): 3,223 s on 16 vCPUs (AMD EPYC)."]}